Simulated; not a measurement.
{"formula": "SrCa(O2)2", "space_group": "C2", "property": "Seebeck coefficient against doping and temperature", "of": {"carriers": "electrons"}, "method": {"name": "Boltzmann equation at a constant relaxation time, on HSE06's bands with spin–orbit coupling, as our own script fitted them to its levels and r²SCAN's", "program": "The DFT code and BoltzTraP2 26.3.1"}, "notes": ["BoltzTraP2 interpolated the bands from 558 k-points that symmetry leaves distinct, and misses further points near the edges by about 1 meV.", "Each mass is that of one parabolic band with as many electrons and the same conductivity or Seebeck coefficient.", "The values without an axis are for grains of all orientations side by side. In so low a symmetry the axes are the conductivity's principal ones, which are found anew at each doping and temperature.", "While one sign of carrier conducts, the coefficient depends on how the relaxation time changes with energy, and not on its length. The second set of values has scattering in proportion to the density of states, which in doped crystals missed measurements by more, nearly always falling short, and sometimes had the wrong sign.", "Doping only moves the Fermi level in the static crystal's bands, which is crude at 10²¹ per cm³. Phonon drag and polarons are left out, and whether the crystal can be so doped or so heated isn't calculated.", "The remaining notes are on the crystal's structure and ground state.", "The gap in r²SCAN is typically 20 to 30% too narrow, by our tests."], "caution": "Some of these results are doubtful; see the notes after them.", "values": {"net_doping_per_cm3": [1e+18, 1e+19, 1e+20, 1e+21], "seebeck_coefficient_microvolt_per_K": {"300 K": [-612, -415, -225, -71], "600 K": [-700, -502, -306, -126], "900 K": [-748, -550, -352, -164]}, "seebeck_coefficient_with_scattering_by_density_of_states_microvolt_per_K": {"300 K": [-550, -354, -174, -50], "600 K": [-652, -455, -261, -93], "900 K": [-704, -505, -309, -126]}, "seebeck_coefficient_by_axis_microvolt_per_K": {"best conducting": {"300 K": [-619, -421, -231, -71], "600 K": [-703, -505, -308, -125], "900 K": [-747, -549, -351, -160]}, "second": {"300 K": [-587, -390, -201, -67], "600 K": [-685, -487, -292, -124], "900 K": [-743, -545, -348, -168]}, "third": {"300 K": [-610, -413, -223, -73], "600 K": [-704, -506, -311, -138], "900 K": [-764, -566, -369, -186]}}, "conductivity_over_relaxation_time_1e18_per_ohm_m_s": {"300 K": [0.024, 0.24, 2.3, 20], "600 K": [0.021, 0.21, 2.1, 20], "900 K": [0.02, 0.2, 2.0, 18]}, "conductivity_over_relaxation_time_by_axis_1e18_per_ohm_m_s": {"best conducting": {"300 K": [0.051, 0.51, 5.1, 48], "600 K": [0.048, 0.48, 4.8, 45], "900 K": [0.045, 0.45, 4.5, 42]}, "second": {"300 K": [0.014, 0.14, 1.3, 9.0], "600 K": [0.011, 0.1, 1.0, 8.7], "900 K": [0.0093, 0.092, 0.91, 8.3]}, "third": {"300 K": [0.0057, 0.057, 0.55, 4.8], "600 K": [0.0052, 0.051, 0.51, 4.8], "900 K": [0.005, 0.05, 0.5, 4.9]}}, "fermi_level_above_the_conduction_band_bottom_eV": {"300 K": [-0.12, -0.06, 0.01, 0.13], "600 K": [-0.29, -0.17, -0.05, 0.12], "900 K": [-0.49, -0.31, -0.13, 0.09]}, "conductivity_mass_in_electron_masses": {"300 K": [1.2, 1.2, 1.2, 1.4], "600 K": [1.3, 1.3, 1.3, 1.4], "900 K": [1.4, 1.4, 1.4, 1.5]}, "seebeck_mass_in_electron_masses": {"300 K": [2.5, 2.5, 2.6, 2.4], "600 K": [2.5, 2.5, 2.5, 2.4], "900 K": [2.4, 2.4, 2.4, 2.3]}, "highest_power_factor_over_relaxation_time_1e10_W_per_m_K2_s": {"300 K": 14, "600 K": 32, "900 K": 49}, "doping_at_that_power_factor_per_cm3": {"300 K": 3e+20, "600 K": 7e+20, "900 K": 1e+21}, "seebeck_coefficient_at_that_power_factor_microvolt_per_K": {"300 K": -143, "600 K": -156, "900 K": -164}, "gap_of_these_bands_eV": 5.1}, "structure": {"cell": {"a": 7.008, "b": 3.729, "c": 7.229, "beta": 118.41}, "sites": [["Sr", "2a", 0, 0, 0], ["Ca", "2b", 0, 0.2978, 0.5], ["O", "4c", 0.2298, -0.0021, 0.8198], ["O", "4c", 0.2502, 0.7995, 0.6507]], "relaxed_in": "r²SCAN", "starting_structure": "a calculated one from the Open Quantum Materials Database"}, "ground_state": {"method": "r²SCAN", "program": "dft", "energy_above_hull_meV_per_atom": 18, "magnetic_order": "none"}, "notes_on_the_results": {"notes": ["The bands are r²SCAN's, corrected by a fit to HSE06's own levels at 89 k-points. Near the edges the fit misses a point that is left out of it by about 8 meV, on average.", "The bands have a gap of 5.10 eV, against a gap of 3.58 eV in r²SCAN with spin–orbit coupling.", "Within 0.3 eV of their bottom, the conduction bands have minima at a point near k = (0, 0.13, 0) (2 valleys). Here k is in the reciprocal axes of the conventional cell. Valleys with a barrier of under 15 meV between them count as one.", "The highest power factor is sought among the dopings of 10¹⁷ to 10²¹ per cm³ that give the coefficient the carriers' own sign, and leave the Fermi level within 0.5 eV of the gap. At 900 K it is still rising at one of those limits."], "on_the_method": {"known_error": "In our only tests with gaps over 1 eV in r²SCAN, on three oxides and TiCoSb, whose gaps reach 2.2 eV, it fell short of all 14 measured coefficients, typically by a third."}}, "run_times": {"this_property": ["r²SCAN+SOC single point with band energies, 4 runs (6 atoms, 120 k-points): from 16 s (bands at 151 k-points) to 38 s (bands at 190 k-points) on 16 vCPUs, summing to 89 s.", "r²SCAN+SOC single point with band energies, 3 runs (6 atoms, 120 k-points): from 16 s (bands at 12 k-points) to 19 s (bands at 21 k-points) on 4 vCPUs (AMD EPYC), summing to 53 s.", "Gaussian-process model of a hybrid's correction to the bands, 4 runs: 5 to 6 s each on 4 vCPUs (AMD EPYC), summing to 22 s.", "HSE06+SOC single point with band energies, 3 runs (6 atoms, 64 k-points, light settings): from 38 s to 56 s (both of those: bands at 20 k-points) on 16 vCPUs (AMD EPYC), summing to 2.5 min.", "BoltzTraP2, band interpolation and Boltzmann transport (6 atoms, 12 bands, 558 irreducible k-points): 18 s on 4 vCPUs (AMD EPYC).", "BoltzTraP2, band interpolation and search for valleys (6 atoms, 12 bands, 558 irreducible k-points): 10 s on 4 vCPUs (AMD EPYC).", "Together these used 70 vCPU-minutes."]}}